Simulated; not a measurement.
{"formula": "Pd5Ga6", "space_group": "Immm", "property": "electric field gradients and quadrupole couplings", "method": {"name": "r²SCAN", "program": "our DFT code", "known_error": "In our tests on 74 crystals, 83 quadrupole couplings of various elements lay typically 10% from the measured ones, and within 25% four times in five, though small ones can be far off."}, "notes": ["The gradients are for atoms at rest. Vzz is the tensor's principal value of largest size. A coupling is the size of eQVzz/h, for the isotope's tabulated quadrupole moment Q (Stone, IAEA, INDC(NDS)-0833, 2021). A site's number counts its element's sites in the structure's order."], "caution": "Some of these results are doubtful; see the notes after them.", "structure": {"cell": {"a": 4.271, "b": 6.219, "c": 12.662}, "sites": [["Pd", "2a", 0, 0, 0], ["Pd", "4i", 0, 0, 0.3284], ["Pd", "4j", 0.5, 0, 0.1669], ["Ga", "4h", 0, 0.2278, 0.5], ["Ga", "8l", 0, 0.2609, 0.1585]], "relaxed_in": "r²SCAN", "starting_structure": "a calculated one from the Alexandria database"}, "values": {"sites": {"Pd1": {"Vzz_1e21_V_per_m2": 0.78, "asymmetry": 0.4, "isotope": "105Pd", "quadrupole_coupling_size_MHz": 12.5, "highest_NQR_line_MHz": 3.63}, "Pd2": {"Vzz_1e21_V_per_m2": -1.33, "asymmetry": 0.8, "isotope": "105Pd", "quadrupole_coupling_size_MHz": 21.2, "highest_NQR_line_MHz": 5.8}, "Pd3": {"Vzz_1e21_V_per_m2": 1.05, "asymmetry": 0.13, "isotope": "105Pd", "quadrupole_coupling_size_MHz": 16.7, "highest_NQR_line_MHz": 5.01}, "Ga1": {"Vzz_1e21_V_per_m2": 4.99, "asymmetry": 0.63, "Vzz_axis": "along a", "isotope": "69Ga", "quadrupole_coupling_size_MHz": 20.6, "highest_NQR_line_MHz": 11.0}, "Ga2": {"Vzz_1e21_V_per_m2": 5.34, "asymmetry": 0.42, "Vzz_axis": "towards a neighbouring Pd", "isotope": "69Ga", "quadrupole_coupling_size_MHz": 22.1, "highest_NQR_line_MHz": 11.4}}}, "ground_state": {"method": "r²SCAN", "program": "our DFT code", "energy_above_hull_meV_per_atom": 73, "magnetic_order": "none"}, "notes_on_the_results": {"notes": ["By Löwdin's projections, Ga1's p orbital along the axis of Vzz holds 0.64 electrons, and the two across it 0.75 each on average; Ga2's p orbital along the axis of Vzz holds 0.63 electrons, and the two across it 0.75 each on average. These counts move charge from anions to cations, so they compare only between sites with like neighbours, and to about 0.03 electron. In our tests an imbalance of under 0.2 electron followed the gradient poorly.", "The gradient at Pd1, Pd2 and Pd3 is what is left of large parts that cancel. In our repeats of gradients over 0.3 × 10²¹ V/m² that passed our other checks, our DFT code's and VASP's sizes differed by over a quarter at 3 of 36 sites of Pd and 12 of 55 of Pt.", "At Pd1, Pd2 and Pd3, a coarser mesh of k-points may change the gradient by up to a quarter, or by 0.04 × 10²¹ V/m² where it is small.", "Where the asymmetry is near 1, Vzz's sign and axis say little."]}, "run_times": {"this_property": ["Our DFT code, r²SCAN single point with electric field gradients (11 atoms, 1,080 k-points): 26 s on 16 vCPUs (Intel Xeon).", "Our DFT code, r²SCAN single point with electric field gradients (11 atoms, 540 k-points): 27 s on 4 vCPUs (Intel Xeon).", "Our DFT code, r²SCAN single point (11 atoms, 540 k-points): 34 s on 4 vCPUs (Intel Xeon).", "Together these used 11 vCPU-minutes."]}}